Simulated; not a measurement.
{"formula": "NbNi2Te3", "space_group": "P2_1/m", "property": "relaxed structure and formation energy", "method": {"name": "r²SCAN+rVV10", "program": "dft", "known_error": "On layered crystals in our tests, it missed measured formation enthalpies by 0.08 eV per atom and volumes by 1.9% on average. Its competing phases and elements may have used any of our builds. Put on one zero, their energies agreed within 0.13 meV per atom in nine of ten, but about one magnetic run in fifty ended in another state."}, "notes": ["A learned potential took the relaxation's first steps, and DFT finished it. No distortion of lower symmetry was looked for, except any that an order of spins or orbitals brings, so the crystal may be unstable against one.", "The values with spin–orbit coupling rest on a further run, with no atom moved. All the others leave it out.", "The hull is built from a list of measured and predicted phases of these elements, in the same method. Most of those were relaxed by a learned potential and then loosely by DFT, which in a few left the potential's cell as it was.", "In our tests the cohesive energies of 22 transition metals missed by 0.4 eV per atom on average, and a compound carries its elements' errors in proportion.", "The states at the Fermi level are averaged over about 0.1 eV.", "A label such as Ni1 counts that element's sites, in the structure's order.", "The formation energy is relative to ferromagnetic fcc Ni, bcc Nb and trigonal Te.", "Our list of phases has no other structure of this formula, so none was compared."], "values": {"formation_energy_eV_per_atom": -0.421, "energy_above_hull_meV_per_atom": 0, "cohesive_energy_eV_per_atom": 4.44, "band_gap_eV": 0.0, "states_at_fermi_level_per_eV_per_atom": 0.42, "unenhanced_sommerfeld_coefficient_mJ_per_K2_per_mol_of_atoms": 0.99, "density_g_per_cm3": 7.2, "volume_Å3_per_atom": 22.8, "magnetic_order": "none", "formation_energy_with_spin_orbit_eV_per_atom": -0.415, "band_gap_with_spin_orbit_eV": 0.0, "states_at_fermi_level_with_spin_orbit_per_eV_per_atom": 0.44, "dimensions_of_bonding": 2, "is_polar": false, "nearest_neighbours_Å": {"Ni–Ni": 2.51, "Ni–Te": 2.51, "Ni–Nb": 2.63}, "neighbours": {"Ni1": "2 Ni at 2.51 Å, 4 Te (2 at 2.52, 1 at 2.57 and 1 at 2.68 Å) and 3 Nb (1 at 2.63 and 2 at 2.70 Å) [NiTe₄ tetrahedron, angles 95 to 122°]", "Ni2": "4 Te (2 at 2.51, 1 at 2.54 and 1 at 2.55 Å), 2 Ni at 2.69 Å and 2 Nb at 2.88 Å [NiTe₄ tetrahedron, angles 92 to 120°]", "Nb": "5 Ni (1 at 2.63, 2 at 2.70 and 2 at 2.88 Å) and 5 Te (1 at 2.71, 2 at 2.78 and 2 at 2.91 Å) [1 more Te at 3.61 Å]", "Te1": "3 Ni (2 at 2.51 and 1 at 2.54 Å) and 1 Nb at 2.71 Å", "Te2": "3 Ni (2 at 2.52 and 1 at 2.68 Å) and 2 Nb at 2.91 Å", "Te3": "2 Ni at 2.55 and 2.57 Å and 2 Nb at 2.78 Å"}, "shortest_distances_of_other_pairs_Å": {"Nb–Nb": 3.73}, "lowest_mixture_of_other_formulas": [{"formula": "NbNiTe2", "space_group": "Pmna", "share_of_atoms": 0.667, "formation_energy_eV_per_atom": -0.493, "structure_is_from": "the Materials Project"}, {"formula": "NiTe", "space_group": "R3m", "share_of_atoms": 0.333, "formation_energy_eV_per_atom": -0.208, "structure_is_by_analogy": true}], "energy_above_that_mixture_meV_per_atom": -23}, "structure": {"cell": {"a": 7.544, "b": 3.727, "c": 10.238, "beta": 108.09}, "sites": [["Ni", "2e", 0.0411, 0.25, 0.4327], ["Ni", "2e", 0.5938, 0.25, 0.0901], ["Nb", "2e", 0.2097, 0.25, 0.6999], ["Te", "2e", 0.5796, 0.25, 0.8391], ["Te", "2e", 0.7234, 0.25, 0.4981], ["Te", "2e", 0.949, 0.25, 0.1686]], "relaxed_in": "r²SCAN+rVV10", "before_relaxation": {"source": "a calculated one, made by putting other elements into a structure from the Materials Project or the Crystallography Open Database and relaxing it with the learned potential PET-OMat", "space_group": "P2_1/m", "cell": {"a": 7.788, "b": 3.74, "c": 10.447, "beta": 109.3}, "sites": [["Ni", "2e", 0.0388, 0.25, 0.4335], ["Ni", "2e", 0.5932, 0.25, 0.0893], ["Nb", "2e", 0.215, 0.25, 0.7001], ["Te", "2e", 0.5781, 0.25, 0.8402], ["Te", "2e", 0.7276, 0.25, 0.4987], ["Te", "2e", 0.9423, 0.25, 0.1716]]}}, "notes_on_the_results": {"notes": ["Through its 4 Te, Ni1 shares edges with 2 Ni and 3 Nb, and corners with 3 Ni (Ni–Te–Ni 95 to 104°) and 2 Nb. Through its 4 Te, Ni2 shares edges with 2 Ni and 2 Nb, and corners with 3 Ni (Ni–Te–Ni 96 to 104°) and 1 Nb. Through its 5 Te, Nb shares edges with 5 Ni and 2 Nb, and corners with 3 Ni.", "The strongest bonds, judged by their lengths, form layers, and the shortest contact between those is Te–Te at 3.86 Å.", "No lower state came from starting with parallel or opposed spins."]}, "run_times": {"relaxation_and_ground_state": ["The learned potential PET-OMat, first guess at the structure, which DFT may not use (12 atoms): 8 s on 4 vCPUs (Intel Xeon).", "r²SCAN+rVV10 single point (12 atoms, 36 k-points, spin-polarised): 20 s on 4 vCPUs (AMD EPYC).", "r²SCAN+rVV10 single point, 17 runs (light settings): from 6 s (12 atoms, 144 k-points) to 64 s (24 atoms, 72 k-points, spin-polarised) on 16 vCPUs, summing to 5.3 min.", "r²SCAN+rVV10 relaxation, 2 runs (12 atoms): 23 s (140 k-points, 7 steps) and 27 s (330 k-points, 4 steps) on 16 vCPUs (AMD EPYC).", "r²SCAN+rVV10 single point with band energies (12 atoms, 168 k-points, bands at 252 k-points): 17 s on 16 vCPUs (AMD EPYC).", "r²SCAN+rVV10 single point with density of states (12 atoms, 70 k-points, 560-point k-mesh for the density of states): 16 s on 16 vCPUs (AMD EPYC).", "r²SCAN+rVV10+SOC single point with density of states (12 atoms, 70 k-points, 560-point k-mesh for the density of states): 51 s on 16 vCPUs (AMD EPYC).", "Together these used 2.0 vCPU-hours."]}}